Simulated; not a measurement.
{"formula": "Pt3Si", "space_group": "Pnma", "property": "dilute substitutional solute", "of": {"solute": "Ga"}, "method": {"name": "r²SCAN supercell, relaxed in a fixed cell and corrected for its strain", "program": "dft", "known_error": "In pure non-magnetic metals, plain r²SCAN missed 22 measured heats of solution by 0.13 eV on average and up to 0.5, 32 changes of volume by 0.6 Å³ and up to 3.8, with transition metals' the worst, and 18 bindings with a vacancy by 0.07 eV and up to 0.2, and all three heats at saturation were 0.3 to 0.7 eV too high; no compound was checked."}, "notes": ["One atom of Ga took the place of one of Si or Pt in a supercell of 64 atoms that repeats every 11.0 Å, and the atoms were relaxed in the fixed cell. Each of three unlike sites was calculated.", "An element's sites are numbered in the order in which the structure lists them.", "The values leave out spin–orbit coupling."], "values": {"replaces": "Si", "heat_of_solution_from_its_element_eV": -2.05, "chemical_potential_of_the_replaced_atom_for_that_heat_from_its_element_eV": -2.41, "heat_of_solution_at_saturation_eV": -0.13, "change_of_volume_Å3_per_solute_atom": 1.2}, "structure": {"cell": {"a": 5.656, "b": 7.574, "c": 5.54}, "sites": [["Pt", "4c", 0.0043, 0.25, 0.0796], ["Pt", "8d", 0.1807, 0.0482, 0.6867], ["Si", "4c", 0.4127, 0.25, -0.0023]], "relaxed_in": "r²SCAN", "starting_structure": "a calculated one from the Materials Project"}, "ground_state": {"method": "r²SCAN", "program": "dft", "energy_above_hull_meV_per_atom": 72, "magnetic_order": "none"}, "notes_on_the_results": {"notes": ["Its heat of solution on Si is −2.05 eV, counted from α-Ga (space group Cmce), so dissolving it gives off heat. By these energies the host lies above a mixture of other phases, and so can't grow in equilibrium. The conditions that those would set stand in for its growth, with a chemical potential, counted from the element at 0 K, of −2.41 eV for Si. The heat would be 0.33 eV on Pt1 and 0.59 eV on Pt2. At saturation the heat on Si is −0.13 eV, with chemical potentials, counted from the elements at 0 K, of −1.92 eV for Ga and −2.41 eV for Si, in equilibrium with elemental Pt, solid Pt₅Si₂ from our own calculations and solid Pt₃Ga from the Materials Project. That heat depends on how stable solid Pt₅Si₂ really is, for which only a predicted structure was used. With little or no cost even then, it may dissolve far beyond the dilute limit, or form a compound that isn't listed. The host lies 72 meV per atom above its competing phases of other formulas, and is taken as level with them for the chemical potentials, which is a convention: setting them by the host and some of those phases could move a heat by many times that much.", "With the Ga on Si, relaxing moves the nearest atoms: 8 Pt by up to 0.17 Å outwards. The Ga ends 0.12 Å off the site, and as nearest neighbours has 8 Pt at 2.47 to 2.72 Å. By the cell's stress and the host's bulk modulus, each atom of Ga would swell the crystal by 1.2 Å³, or 8% of a mean atom's volume. This state has no moments, and no run started with one on the solute.", "On Pt1 the Ga would change the volume by +2.5 Å³, and has 6 Pt at 2.57 to 2.70 Å and 2 Si at 2.65 to 2.82 Å. On Pt2 it would change the volume by +3.0 Å³, and has 7 Pt at 2.55 to 2.97 Å and 3 Si at 2.76 to 2.83 Å.", "No site between the atoms was calculated. Each cell was relaxed again after the Ga had been pushed 0.3 Å off its place, so that no symmetry could hold it. That gained no more than 0.02 eV. A lower form may still have been missed. Zero-point motion and the entropy of vibrations are left out."]}, "run_times": {"this_property": ["Choice of a supercell: 3 s on 16 vCPUs (AMD EPYC).", "r²SCAN single point (16 atoms, 576 k-points): 18 s on 16 vCPUs (AMD EPYC).", "r²SCAN single point, 9 runs: from 17 s (16 atoms, 576 k-points) to 4.6 min (64 atoms, 144 k-points) on 16 vCPUs (AMD EPYC), summing to 17 min.", "r²SCAN relaxation in a fixed cell, 9 runs (64 atoms, 16 k-points): from 38 s (5 steps) to 88 s (7 steps) on 16 vCPUs (AMD EPYC), summing to 9.1 min.", "Together these used 7.1 vCPU-hours.", "Its runs, timed or not, include those on the perfect crystal, but not any shared ones behind its elements' energies and its competing phases."]}}